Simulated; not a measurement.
{"formula": "C15H10AgN5O4", "space_group": "P2_1", "property": "relaxed structure and formation energy", "method": {"name": "r²SCAN+rVV10", "program": "dft", "known_error": "On molecular and organic crystals with hydrogen in our tests, none with a Hubbard U, it put 14 formation energies 0.1 eV per atom below their measured enthalpies, and made volumes 5% too small, on average. Its competing phases and elements may have used any of our builds. Put on one zero, their energies agreed within 0.13 meV per atom in nine of ten, but about one magnetic run in fifty ended in another state."}, "notes": ["The hull is built from a list of measured and predicted phases of these elements, in the same method. Most of those were relaxed by a learned potential and then loosely by DFT, which in a few left the potential's cell as it was.", "In our tests the cohesive energies of 22 transition metals missed by 0.4 eV per atom on average, and a compound carries its elements' errors in proportion.", "The formation energy leaves out zero-point energy, which matters with so much hydrogen, and in our tests those of compounds rich in N–H bonds lay 0.06 to 0.19 eV per atom below their measured enthalpies.", "An organic compound can lie far above the hull and still keep, since its bonds change only over high barriers.", "The groups are judged by their atoms' distances, and leave out bonds to metals.", "A label such as C1 counts that element's sites, in the structure's order.", "The formation energy is relative to fcc Ag, graphite, O₂ molecules, N₂ molecules and H₂ molecules.", "Our list of phases has no other structure of this formula, so none was compared.", "r²SCAN+rVV10 puts Cu's and Ag's filled d levels too high, so such a compound's gap is typically 0.6 to 1.1 eV too narrow, and can close."], "structure": {"cell": {"a": 3.624, "b": 11.996, "c": 16.718, "beta": 90.44}, "sites": [["Ag", "2a", 0.0961, 0.0052, 0.2356], ["C", "2a", 0.0532, 0.8131, 0.4241], ["C", "2a", 0.1113, 0.8579, 0.4994], ["C", "2a", 0.1315, 0.5025, 0.082], ["C", "2a", 0.1542, 0.7027, 0.4068], ["C", "2a", 0.1791, 0.5632, 0.2975], ["C", "2a", 0.1844, 0.4764, 0.1633], ["C", "2a", 0.2239, 0.4276, 0.0225], ["C", "2a", 0.2695, 0.7952, 0.5603], ["C", "2a", 0.3214, 0.6387, 0.4667], ["C", "2a", 0.3347, 0.3733, 0.1839], ["C", "2a", 0.3767, 0.3249, 0.0416], ["C", "2a", 0.3734, 0.6857, 0.5426], ["C", "2a", 0.4098, 0.696, 0.856], ["C", "2a", 0.4311, 0.2995, 0.1224], ["C", "2a", 0.4634, 0.1199, 0.3964], ["O", "2a", 0.3086, 0.8736, 0.1408], ["O", "2a", 0.345, 0.3336, 0.7562], ["O", "2a", 0.3431, 0.4898, 0.3343], ["O", "2a", 0.3743, 0.2209, 0.8582], ["N", "2a", 0.0778, 0.6641, 0.3303], ["N", "2a", 0.0785, 0.5567, 0.2183], ["N", "2a", 0.2843, 0.6109, 0.8374], ["N", "2a", 0.3332, 0.0667, 0.3459], ["N", "2a", 0.4701, 0.3089, 0.8251], ["H", "2a", 0.016, 0.5831, 0.0665], ["H", "2a", 0.0291, 0.943, 0.5115], ["H", "2a", 0.0576, 0.2199, 0.7056], ["H", "2a", 0.0577, 0.1232, 0.806], ["H", "2a", 0.0758, 0.3632, 0.6223], ["H", "2a", 0.1793, 0.4496, 0.9604], ["H", "2a", 0.3161, 0.8307, 0.619], ["H", "2a", 0.3787, 0.3516, 0.2458], ["H", "2a", 0.4114, 0.5549, 0.454], ["H", "2a", 0.4558, 0.2669, -0.0048]], "relaxed_in": "r²SCAN+rVV10", "before_relaxation": {"source": "a measured one from the Crystallography Open Database", "space_group": "P2_1", "cell": {"a": 3.733, "b": 12.125, "c": 16.889, "beta": 91.9}, "sites": [["Ag", "2a", 0.1062, 0, 0.2322], ["C", "2a", 0.0501, 0.809, 0.4253], ["C", "2a", 0.1078, 0.8533, 0.5003], ["C", "2a", 0.1268, 0.5024, 0.0842], ["C", "2a", 0.1524, 0.7009, 0.4078], ["C", "2a", 0.1816, 0.565, 0.2987], ["C", "2a", 0.1896, 0.4786, 0.165], ["C", "2a", 0.2135, 0.4278, 0.0265], ["C", "2a", 0.2705, 0.7908, 0.5604], ["C", "2a", 0.3193, 0.6382, 0.4674], ["C", "2a", 0.3462, 0.3787, 0.1864], ["C", "2a", 0.3698, 0.3279, 0.0462], ["C", "2a", 0.3721, 0.6838, 0.5428], ["C", "2a", 0.3988, 0.7024, 0.8509], ["C", "2a", 0.435, 0.3044, 0.1262], ["C", "2a", 0.4619, 0.1172, 0.3953], ["O", "2a", 0.3282, 0.8743, 0.1389], ["O", "2a", 0.3354, 0.3344, 0.7579], ["O", "2a", 0.3426, 0.4929, 0.3352], ["O", "2a", 0.3668, 0.2243, 0.8594], ["N", "2a", 0.0794, 0.6633, 0.3307], ["N", "2a", 0.0882, 0.5596, 0.219], ["N", "2a", 0.2641, 0.6208, 0.8322], ["N", "2a", 0.334, 0.0665, 0.3461], ["N", "2a", 0.4584, 0.3106, 0.827], ["H", "2a", 0.0229, 0.5712, 0.0692], ["H", "2a", 0.0355, 0.9268, 0.5107], ["H", "2a", 0.046, 0.2078, 0.7007], ["H", "2a", 0.05, 0.1129, 0.7999], ["H", "2a", 0.061, 0.3529, 0.6151], ["H", "2a", 0.165, 0.4453, 0.9724], ["H", "2a", 0.3108, 0.8205, 0.612], ["H", "2a", 0.3925, 0.3609, 0.2405], ["H", "2a", 0.3964, 0.5651, 0.4569], ["H", "2a", 0.4311, 0.2766, 0.0063]]}}, "values": {"formation_energy_eV_per_atom": -0.074, "energy_above_hull_meV_per_atom": 354, "cohesive_energy_eV_per_atom": 5.15, "band_gap_eV": 2.6, "gap_is_direct": false, "least_direct_gap_eV": 2.74, "density_g_per_cm3": 1.97, "volume_Å3_per_atom": 10.38, "magnetic_order": "none", "covalent_groups_of_non_metals_per_formula_unit": {"C15H10N4O": 1, "NO3": 1}, "dimensions_of_bonding": 2, "is_polar": true, "nearest_neighbours_Å": {"N–H": 1.02, "C–H": 1.08, "C–N": 1.16, "C–O": 1.23, "O–N": 1.24, "C–C": 1.38, "Ag–N": 2.16}, "neighbours": {"Ag": "3 N (1 at 2.16, 1 at 2.23 and 1 at 2.86 Å) and 3 O (1 at 2.37, 1 at 2.61 and 1 at 2.89 Å) [1 more N at 3.01 Å]", "C1, C2, C3, C7, C8, C9, C10 and C11": "1 H at 1.08 Å and 2 C at 1.38 to 1.41 Å (C–C–C 118 to 121°)", "C4 and C6": "1 N at 1.39 Å and 2 C at 1.39 to 1.41 Å", "C5": "1 O at 1.23 Å and 2 N at 1.37 and 1.38 Å", "C12 and C14": "3 C at 1.40 to 1.42 Å", "C13 and C15": "1 N at 1.16 Å and 1 C at 1.41 to 1.42 Å (N–C–C 179°)", "O1": "1 N at 1.25 Å and 1 Ag at 2.37 Å (N–O–Ag 109°)", "O2": "1 N at 1.27 Å and 2 Ag at 2.61 and 2.89 Å", "O3": "1 C at 1.23 Å", "O4": "1 N at 1.24 Å", "N1 and N2": "1 H at 1.02 Å and 2 C at 1.37 to 1.39 Å (C–N–C 127°)", "N3": "1 C at 1.16 Å and 2 Ag at 2.23 and 2.86 Å", "N4": "1 C at 1.16 Å and 1 Ag at 2.16 Å (C–N–Ag 166°)", "N5": "3 O (1 at 1.24, 1 at 1.25 and 1 at 1.27 Å)", "H1, H2, H5, H6, H7, H8, H9 and H10": "1 C at 1.08 Å", "H3 and H4": "1 N at 1.02 Å, facing 1 O at 1.85 to 1.91 Å (N–H···O 168 to 170°)"}, "shortest_distances_of_other_pairs_Å": {"Ag–Ag": 3.62}, "lowest_mixture_of_other_formulas": [{"formula": "NH4CH2O2N", "space_group": "Ibam", "share_of_atoms": 0.393, "formation_energy_eV_per_atom": -0.731, "structure_is_from": "the Materials Project"}, {"formula": "C", "share_of_atoms": 0.379}, {"formula": "NH4HCO3", "space_group": "Pccn", "share_of_atoms": 0.143, "formation_energy_eV_per_atom": -0.965, "structure_is_from": "the Materials Project"}, {"formula": "N2", "space_group": "P4_2/mnm", "share_of_atoms": 0.057, "formation_energy_eV_per_atom": -0.047, "structure_is_from": "the Materials Project"}, {"formula": "Ag", "share_of_atoms": 0.029}], "energy_above_that_mixture_meV_per_atom": 354}, "measured": ["Measured at 173 K: a = 3.733 Å, b = 12.125 Å, c = 16.889 Å and β = 91.90° (Custelcean et al., Crystal Growth & Design, 2006; COD 4504745). The relaxed volume is 4.9% smaller. In the measured cell, the relaxed fractional coordinates put every atom but H within 0.16 Å of its measured place, and every H within 0.24 Å. A measured place of H is often rough, above all where it was found with X-rays, which hardly see H and put it too near the atom that it is bonded to. One C atom's nearest N in the measured crystal lies at 1.13 Å, and in the relaxed one those two lie 1.16 Å apart. Either the calculation or the measurement may be at fault, since published coordinates are often much less sure than the cell."], "notes_on_the_results": {"notes": ["DFT reaches this structure both by itself and after a learned potential has taken the relaxation's first steps. No distortion of lower symmetry was looked for, except any that an order of spins or orbitals brings, so the crystal may be unstable against one.", "Through its 3 O, Ag shares an edge with 1 N, and corners with 2 Ag (Ag–O–Ag 82°) and 1 N. Through its 3 O, N5 shares an edge with 1 Ag, and a corner with 1 Ag. That count leaves out C.", "The strongest bonds, judged by their lengths, form layers, and the shortest contact between those is O–H at 2.37 Å. Between atoms other than H it is C–O at 3.29 Å.", "No moments survive from a start with parallel spins.", "The band gap is indirect, from the zone-boundary point k = (0, 0.5, 0) to the zone-boundary point k = (0.5, 0.5, 0). The least direct gap lies at Γ. Here k is in the reciprocal axes of the conventional cell."]}, "run_times": {"relaxation_and_ground_state": ["The learned potential PET-MAD, first guess at the structure, which DFT may not use (70 atoms): 57 s on 4 vCPUs (AMD EPYC).", "r²SCAN+rVV10 single point, 2 runs (70 atoms, 12 k-points, spin-polarised): 24 to 36 s each on 16 vCPUs (AMD EPYC).", "r²SCAN+rVV10 relaxation, 5 runs (70 atoms): from 17 s (16 k-points, 2 steps) to 58 s (12 k-points, 14 steps) on 16 vCPUs (AMD EPYC), summing to 2.9 min.", "r²SCAN+rVV10 single point with band energies, 2 runs (70 atoms, 16 k-points): 30 s (bands at 25 k-points) and 42 s (bands at 41 k-points) on 16 vCPUs (AMD EPYC).", "Together these used 85 vCPU-minutes."]}}